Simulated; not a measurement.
{"formula": "SrLaO2(O2)", "space_group": "Cm", "property": "surface energy and band edges", "of": {"face": "(0 0 1)", "terminations": ["O, with O at 0.81 Å and Sr at 2.40 Å beneath it as cut", "La, with O at 0.30 Å beneath it as cut"]}, "method": {"name": "r²SCAN on a slab", "program": "dft"}, "notes": ["The cut breaks 27.9 La–O (2.76 to 2.87 Å) bonds per nm², for the two new faces together.", "The slab's two sides differ, so its energy and stress are their means, and any pair of numbers is in the order of the terminations.", "The slab is bare and stoichiometric. A learned potential (PET-OMat) chose its cut.", "The remaining notes are on the crystal's structure and ground state.", "Where the moments lie on non-metals, the gap in r²SCAN can be far narrower than a hybrid functional's.", "r²SCAN can choose the wrong magnetic order, or give one to a crystal that really has none."], "caution": "Some of these results are doubtful; see the notes after them.", "structure": {"cell": {"a": 6.924, "b": 4.14, "c": 7.007, "beta": 97.97}, "sites": [["Sr", "2a", 0, 0, 0], ["La", "2a", 0.3975, 0, 0.418], ["O", "2a", 0.0513, 0, 0.3739], ["O", "2a", 0.3538, 0, 0.0932], ["O", "2a", 0.6332, 0, 0.7701], ["O", "2a", 0.7708, 0, 0.654]], "relaxed_in": "r²SCAN", "starting_structure": "a calculated one from the Alexandria database", "slab": {"atoms": 18, "thickness_A": 20.8, "surface_cell": {"a": 4.14, "b": 4.03, "gamma": 59.1}}}, "values": {"mean_surface_energy_J_per_m2": null, "ionisation_energy_eV": null, "electron_affinity_eV": null}, "ground_state": {"method": "r²SCAN", "program": "dft", "energy_above_hull_meV_per_atom": 90, "magnetic_order": "ferromagnetic", "kind_of_order_is_decided_in_this_method": false}, "notes_on_the_results": {"notes": ["Those differ slightly, which adds to the error of any difference between the runs, and can by itself fail a check.", "As cut, the slab seems to have an electric field inside, from a polar cut or from charge that passes between its sides, and it wasn't relaxed. Another termination of this face needn't have one. Such a field tilts a slab's levels, and makes its energy depend on its thickness. So its figures are unreliable, and none is given as a value.", "The remaining notes are on the crystal's structure and ground state.", "The magnetic order is undecided, since the lowest states are too close to rank with confidence.", "The gap depends on the order: in r²SCAN and on the same k-points, another state, with opposed spins and no net moment, has a gap that is 0.13 eV wider."], "on_the_method": {"known_error": "None applies, since it gives no value."}}, "run_times": {"this_property": ["The learned potential PET-OMat, first guess at the structure, which DFT may not use (6 atoms): 9 s on 4 vCPUs (AMD EPYC).", "The learned potential PET-OMat, screening and relaxations of candidate slabs, 4 runs (at most 96 atoms): from 42 s (1 face) to 4.0 min (12 faces) on 16 vCPUs, summing to 7.1 min.", "r²SCAN single point (36 atoms, 28 k-points, spin-polarised, cell with vacuum): 6 s on one H100 GPU.", "r²SCAN single point, 4 runs (spin-polarised): from 8 s (6 atoms, 245 k-points) to 99 s (18 atoms, 49 k-points, cell with vacuum) on 4 vCPUs, summing to 3.0 min.", "r²SCAN single point, 6 runs (spin-polarised): from 30 s (6 atoms, 1,960 k-points) to 7.9 min (36 atoms, 112 k-points, cell with vacuum) on 16 vCPUs, summing to 18 min.", "r²SCAN relaxation in a fixed cell, 2 runs (spin-polarised, cell with vacuum, 7 steps): 58 s (24 atoms, 18 k-points) and 5.7 min (36 atoms, 45 k-points) on 16 vCPUs (AMD EPYC).", "r²SCAN relaxation in a fixed cell (24 atoms, 45 k-points, spin-polarised, cell with vacuum, 6 steps): 7 s on one H100 GPU.", "r²SCAN single point with band energies, 2 runs (36 atoms, 112 k-points, bands at 35 k-points, spin-polarised, cell with vacuum): 4.8 to 6.8 min each on 16 vCPUs (AMD EPYC).", "HSE06 single point with band energies (6 atoms, 75 k-points, bands at 7 k-points, spin-polarised): 22 s on 16 vCPUs (AMD EPYC).", "r²SCAN single point with band energies, 2 runs (6 atoms, bands at 1 k-point, spin-polarised): 8 s (196 k-points) and 11 s (75 k-points) on 4 vCPUs.", "HSE06 single point (24 atoms, 15 k-points, spin-polarised, cell with vacuum): 45 min on 16 vCPUs (Intel Xeon).", "r²SCAN single point, 24 runs (spin-polarised): from 17 s (24 atoms, 15 k-points, cell with vacuum) to 6.3 min (36 atoms, 112 k-points, cell with vacuum) on 16 vCPUs (AMD EPYC), summing to 50 min.", "r²SCAN single point, 2 runs (6 atoms, 280 k-points, spin-polarised): 21 to 29 s each on 4 vCPUs (AMD EPYC).", "r²SCAN relaxation in a fixed cell, 12 runs (spin-polarised, cell with vacuum): from 71 s (24 atoms, 54 k-points, 6 steps) to 4.7 min (36 atoms, 54 k-points, 7 steps) on 16 vCPUs (AMD EPYC), summing to 27 min.", "HSE06 single point, 4 runs (24 atoms, 15 k-points, spin-polarised, cell with vacuum): 2.0 to 2.7 min each on 16 vCPUs (AMD EPYC), summing to 9.2 min.", "Together these used 47 vCPU-hours and 13 s of an H100.", "These runs were for 7 cuts of its faces together."]}}